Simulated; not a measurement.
{"formula": "K3MoCl6", "space_group": "P2_1/c", "property": "electronic permittivity and Born charges", "method": {"name": "HSE06 perturbation theory, with the ions held, on the structure from r²SCAN+U+rVV10 (U = 2.7 eV on Mo), in its magnetic order", "program": "dft", "known_error": "In our tests of HSE06 on 15 magnetic insulators, beside four in which it gave no value or didn't finish, the electronic permittivity was typically 6% from the measured one, and no crystal's mean error was much over 10%, except in two compounds of Eu, whose values were 20 and 51% too high, but no tested crystal had a moment on a 4d or 5d metal."}, "notes": ["The indices and the reflectance, at normal incidence, hold well below the gap and above the vibrations, and the polarisability is by Clausius and Mossotti's relation. A single permittivity is a mean over directions, and the single index and the reflectance follow from the mean electronic permittivity. The principal indices are listed lowest first, and the birefringence is their spread.", "Tensors have x along a and y in the plane of a and b, and a Born tensor is that of the atom at its site's listed position, with a row for each direction of the field. An element's sites are numbered in the structure's order.", "The structure's stability wasn't tested in HSE06.", "The remaining notes are on the crystal's structure and ground state.", "r²SCAN+U+rVV10 can choose the wrong magnetic order, or give one to a crystal that really has none."], "caution": "Some of these results are doubtful; see the notes after them.", "structure": {"cell": {"a": 12.629, "b": 7.528, "c": 11.953, "beta": 108.36}, "sites": [["K", "4e", 0.0947, 0.0549, 0.355], ["K", "4e", 0.317, 0.5681, 0.2644], ["K", "4e", 0.3181, 0.0706, 0.1143], ["Mo", "2a", 0, 0, 0], ["Mo", "2d", 0.5, 0, 0.5], ["Cl", "4e", 0.0947, 0.2244, 0.5999], ["Cl", "4e", 0.1215, 0.0022, 0.8752], ["Cl", "4e", 0.1317, 0.6818, 0.6524], ["Cl", "4e", 0.3473, 0.7021, 0.0057], ["Cl", "4e", 0.3507, 0.2094, 0.3931], ["Cl", "4e", 0.5004, 0.1357, 0.6895]], "relaxed_in": "r²SCAN+U+rVV10 (U = 2.7 eV on Mo)", "starting_structure": "a calculated one from the Materials Project"}, "values": {"electronic_permittivity": 2.77, "refractive_index": 1.66, "principal_refractive_indices": [1.655, 1.666, 1.672], "birefringence": 0.018, "reflectance_below_the_gap": 0.062, "electronic_polarisability_Å3_per_formula_unit": 23.9, "electronic_permittivity_tensor": [[2.8, 0, 0], [0, 2.74, 0], [0, 0, 2.77]], "born_charges_e": [{"site": "K1", "mean": 1.22, "tensor": [[1.17, -0.04, -0.02], [-0.01, 1.22, 0.12], [-0.03, 0.11, 1.26]]}, {"site": "K2", "mean": 1.29, "tensor": [[1.33, -0.03, -0.05], [0.03, 1.33, 0.03], [-0.07, -0.02, 1.21]]}, {"site": "K3", "mean": 1.19, "tensor": [[1.26, 0.06, 0.08], [0.12, 1.14, 0.01], [0.11, -0.03, 1.18]]}, {"site": "Mo1", "mean": 2.61, "tensor": [[2.61, 0.03, -0.12], [0.07, 2.5, -0.1], [-0.05, -0.04, 2.72]]}, {"site": "Mo2", "mean": 2.73, "tensor": [[2.91, 0.01, 0.1], [0.01, 2.6, 0.02], [0.06, -0.03, 2.68]]}, {"site": "Cl1", "mean": -1.05, "tensor": [[-0.83, 0.25, -0.12], [0.27, -1.4, 0.34], [-0.15, 0.4, -0.92]]}, {"site": "Cl2", "mean": -1.08, "tensor": [[-1.52, -0.01, 0.49], [-0.03, -0.64, 0.01], [0.51, -0.03, -1.09]]}, {"site": "Cl3", "mean": -1.06, "tensor": [[-0.97, -0.26, -0.35], [-0.31, -1.02, -0.43], [-0.39, -0.45, -1.18]]}, {"site": "Cl4", "mean": -1.07, "tensor": [[-1.32, 0.6, 0.08], [0.55, -1.16, -0.04], [0.07, -0.04, -0.74]]}, {"site": "Cl5", "mean": -1.08, "tensor": [[-1.07, 0.48, -0.32], [0.43, -1.14, 0.34], [-0.28, 0.36, -1.02]]}, {"site": "Cl6", "mean": -1.03, "tensor": [[-0.8, 0.11, 0.22], [0.12, -0.87, -0.33], [0.22, -0.32, -1.41]]}]}, "measured": ["Measured: refractive index 1.702 (greatest principal value, N'g).", "Measured: refractive index 1.698 (least principal value, N'p)."], "ground_state": {"method": "r²SCAN+U+rVV10", "program": "dft", "energy_above_hull_meV_per_atom": 0, "magnetic_order": "antiferromagnetic"}, "notes_on_the_results": {"notes": ["Those differ slightly, which adds to the error of any difference between the runs, and can by itself fail a check.", "The field's k-mesh was a little too coarse. So HSE06's response is corrected by half of the change that PBEsol+U shows from that mesh to a converged one, since HSE06's electronic permittivity changed by about that share in our tests. Uncorrected, the mean electronic permittivity is 2.75.", "The remaining notes are on the crystal's structure and ground state.", "Only estimates put some other structures of this formula higher, so one may still be lower. They rest partly on a stored DFT result in the DFT code's r²SCAN+U, shifted by a fit to the scale of the DFT code's r²SCAN+U+rVV10, and partly on a structure that a learned potential relaxed, and DFT didn't.", "The spins lie 7.1 Å or more apart and hardly couple, so they would be paramagnetic at all but the lowest temperatures.", "The gap in r²SCAN+U+rVV10 may be too narrow, but a U on Mo or W can also open a gap in a crystal that is really a metal."]}, "run_times": {"this_property": ["HSE06 single point (40 atoms, 2 k-points, spin-polarised): 48 s on 16 vCPUs (Intel Xeon).", "HSE06 DFPT permittivity and Born charges with their ground state (40 atoms, 2 k-points, spin-polarised): 30 min on 32 vCPUs (Intel Xeon).", "PBEsol+U single point, 2 runs (40 atoms, spin-polarised): 46 s (12 k-points) and 49 s (36 k-points) on 16 vCPUs (Intel Xeon).", "PBEsol+U single point with band energies, 2 runs (40 atoms, 36 k-points, spin-polarised): 1.9 min (bands at 29 k-points) and 2.2 min (bands at 78 k-points) on 16 vCPUs (Intel Xeon).", "PBEsol+U DFPT permittivity and Born charges with their ground state (40 atoms, 2 k-points, spin-polarised): 5.0 min on 16 vCPUs (Intel Xeon).", "PBEsol+U DFPT permittivity and Born charges with their ground state (40 atoms, 12 k-points, further k-points of its own for the field's response, spin-polarised): 4.5 min on 16 vCPUs (Intel Xeon).", "Together these used 20 vCPU-hours."]}}